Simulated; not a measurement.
{"formula": "C10H18MnN2O8", "space_group": "P2_1/c", "property": "band gap", "method": {"name": "HSE06, without phonons or spin–orbit coupling", "program": "dft", "known_error": "In our tests on eight chalcogenides of divalent manganese, HSE06 missed the measured gap by 0.3 eV on average, and was about 1 eV too narrow in the one oxide."}, "notes": ["Whether the gap is direct is judged in the zone of the magnetic cell, which is twice as large as the crystal's primitive cell and folds its bands.", "Excitations within a partly filled d shell can absorb light far below this gap.", "The remaining notes are on the crystal's structure and ground state.", "r²SCAN+rVV10 can choose the wrong magnetic order, or give one to a crystal that really has none."], "caution": "The crystal's structure or ground state is in some doubt; see the notes after the results.", "structure": {"cell": {"a": 8.387, "b": 11.926, "c": 8.032, "beta": 115.36}, "sites": [["N", "4e", 0.4284, 0.2171, 0.0145], ["H", "4e", 0.1281, 0.663, 0.7503], ["H", "4e", 0.1207, 0.7136, 0.5635], ["H", "4e", 0.165, 0.2434, 0.9316], ["H", "4e", 0.3302, 0.125, 0.4063], ["H", "4e", 0.3097, 0.6834, 0.3063], ["H", "4e", 0.3781, 0.626, 0.5292], ["H", "4e", 0.4529, 0.5647, 0.3737], ["H", "4e", 0.4724, 0.665, 0.1086], ["H", "4e", 0.5376, 0.124, 0.6072], ["Mn", "2a", 0, 0, 0], ["C", "4e", 0.0102, 0.0351, 0.3864], ["C", "4e", 0.038, 0.5772, 0.9696], ["C", "4e", 0.2693, 0.1798, -0.0142], ["C", "4e", 0.4191, 0.6431, 0.4197], ["C", "4e", 0.4568, 0.1669, 0.4781], ["O", "4e", 0.0236, 0.0792, 0.2517], ["O", "4e", 0.0844, 0.6704, 0.9331], ["O", "4e", 0.1493, 0.6454, 0.6408], ["O", "4e", 0.2389, 0.0815, 0.0158]], "relaxed_in": "r²SCAN+rVV10", "starting_structure": "a measured one from the Crystallography Open Database"}, "values": {"band_gap_eV": 3.96, "gap_type": "indirect, but nearly direct", "least_direct_gap_eV": 3.97}, "ground_state": {"method": "r²SCAN+rVV10", "program": "dft", "energy_above_hull_meV_per_atom": 182, "band_gap_eV": 2.36, "magnetic_order": "antiferromagnetic"}, "notes_on_the_results": {"notes": ["The remaining notes are on the crystal's structure and ground state.", "The crystal's relaxation moved far from the starting structure.", "The spins lie 7.2 Å or more apart and hardly couple, so they would be paramagnetic at all but the lowest temperatures."]}, "run_times": {"this_property": ["HSE06 single point with band energies (156 atoms, 4 k-points, bands at 3 k-points, spin-polarised): 3.3 min on 32 vCPUs (AMD EPYC)."]}}